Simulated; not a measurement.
{"formula": "CH6Br3CaN3", "space_group": "Pnma", "property": "relaxed structure and formation energy", "method": {"name": "r²SCAN+rVV10", "program": "dft", "known_error": "On molecular and organic crystals with hydrogen in our tests, none with a Hubbard U, it put 14 formation energies 0.1 eV per atom below their measured enthalpies, and made volumes 5% too small, on average. Its competing phases and elements may have used any of our builds. Put on one zero, their energies agreed within 0.13 meV per atom in nine of ten, but about one magnetic run in fifty ended in another state."}, "notes": ["A learned potential took the relaxation's first steps, and DFT finished it. No distortion of lower symmetry was looked for, except any that an order of spins or orbitals brings, so the crystal may be unstable against one.", "The hull is built from a list of measured and predicted phases of these elements, in the same method. Most of those were relaxed by a learned potential and then loosely by DFT, which in a few left the potential's cell as it was.", "The formation energy leaves out zero-point energy, which matters with so much hydrogen, and in our tests those of compounds rich in N–H bonds lay 0.06 to 0.19 eV per atom below their measured enthalpies.", "The groups are judged by their atoms' distances, and leave out bonds to metals.", "A label such as N1 counts that element's sites, in the structure's order.", "The formation energy is relative to fcc Ca, graphite, N₂ molecules, H₂ molecules and solid Br₂.", "Our list of phases has no other structure of this formula, so none was compared.", "The gap in r²SCAN+rVV10 is typically 20 to 30% too narrow, by our tests."], "caution": "Some of these results are doubtful; see the notes after them.", "values": {"formation_energy_eV_per_atom": -0.818, "energy_above_hull_meV_per_atom": 24, "cohesive_energy_eV_per_atom": 3.87, "band_gap_eV": 5.05, "gap_is_direct": true, "least_direct_gap_eV": 5.05, "density_g_per_cm3": 2.36, "volume_Å3_per_atom": 17.07, "magnetic_order": "none", "covalent_groups_of_non_metals_per_formula_unit": {"CH6N3": 1}, "dimensions_of_bonding": 1, "is_polar": false, "nearest_neighbours_Å": {"N–H": 1.01, "C–N": 1.33, "H–Br": 2.44, "Ca–Br": 2.87}, "neighbours": {"Ca": "6 Br (4 at 2.87, 1 at 2.90 and 1 at 2.91 Å) [CaBr₆ octahedron, angles 84 to 96°]", "C": "3 N at 1.33 Å", "N1 and N2": "2 H at 1.01 Å (116 to 117° apart) and 1 C at 1.33 Å", "H1": "1 N at 1.01 Å, facing 1 Br at 2.68 Å (N–H···Br 151°)", "H2 and H3": "1 N at 1.01 Å, facing 1 Br at 2.44 to 2.49 Å (N–H···Br 163 to 175°)", "Br1": "2 H at 2.44 Å (bonded to other atoms) and 2 Ca at 2.90 and 2.91 Å (Ca–Br–Ca 77°)", "Br2": "1 H at 2.49 Å (bonded to another atom) and 2 Ca at 2.87 Å (Ca–Br–Ca 78°)"}, "shortest_distances_of_other_pairs_Å": {"Ca–Ca": 3.61}, "lowest_mixture_of_other_formulas": [{"formula": "NH4CaBr3", "space_group": "P2_1", "share_of_atoms": 0.429, "formation_energy_eV_per_atom": -1.173, "structure_is_from": "Alexandria"}, {"formula": "Ca(NH3)2Br2", "space_group": "C2/m", "share_of_atoms": 0.262, "formation_energy_eV_per_atom": -0.95, "structure_is_by_analogy": true}, {"formula": "NH4Br", "space_group": "P-43m", "share_of_atoms": 0.143, "formation_energy_eV_per_atom": -0.6, "structure_is_from": "the Materials Project"}, {"formula": "N2", "space_group": "P4_2/mnm", "share_of_atoms": 0.095, "formation_energy_eV_per_atom": -0.047, "structure_is_from": "the Materials Project"}, {"formula": "C", "share_of_atoms": 0.071}], "energy_above_that_mixture_meV_per_atom": 24}, "structure": {"cell": {"a": 7.224, "b": 8.222, "c": 16.093}, "sites": [["Ca", "4c", 0.1141, 0.25, 0.2509], ["C", "4c", 0.2537, 0.25, 0.5604], ["N", "4c", 0.1898, 0.25, 0.6381], ["N", "8d", 0.2863, 0.1099, 0.5219], ["H", "8d", 0.1826, 0.1459, 0.6713], ["H", "8d", 0.2499, 0.0037, 0.5492], ["H", "8d", 0.184, 0.6066, 0.9604], ["Br", "4c", 0.3634, 0.25, 0.1087], ["Br", "8d", 0.1342, 0.5107, 0.8157]], "relaxed_in": "r²SCAN+rVV10", "before_relaxation": {"source": "a calculated one from the Alexandria database", "space_group": "Pnma", "cell": {"a": 7.45, "b": 9.151, "c": 15.716}, "sites": [["Ca", "4c", 0.0398, 0.25, 0.2492], ["C", "4c", 0.2322, 0.25, 0.5846], ["N", "4c", 0.2099, 0.25, 0.6691], ["N", "8d", 0.2432, 0.1234, 0.5424], ["H", "8d", 0.2096, 0.1554, 0.7032], ["H", "8d", 0.233, 0.0255, 0.5728], ["H", "8d", 0.2442, 0.6202, 0.9779], ["Br", "4c", 0.2916, 0.25, 0.1074], ["Br", "8d", 0.2107, 0.538, 0.8216]]}}, "notes_on_the_results": {"notes": ["The crystal's relaxation moved far from the starting structure.", "Through its 6 Br, Ca shares faces with 2 Ca. Through its 3 N, C shares no corner.", "The strongest bonds, judged by their lengths, form chains and separate CH₆N₃ groups, and the shortest contact between those is H–Br at 2.44 Å. Between atoms other than H it is N–Br at 3.45 Å.", "No moments survive from a start with parallel spins.", "The band gap is direct, at Γ."]}, "run_times": {"relaxation_and_ground_state": ["The learned potential PET-MAD, first guess at the structure, which DFT may not use (56 atoms): 20 s on 4 vCPUs (AMD EPYC).", "r²SCAN+rVV10 single point (56 atoms, 12 k-points, spin-polarised): 24 s on 16 vCPUs (Intel Xeon).", "r²SCAN+rVV10 relaxation, 3 runs (56 atoms): from 7 s (12 k-points, 2 steps) to 66 s (12 k-points, 12 steps) on 16 vCPUs, summing to 99 s.", "r²SCAN+rVV10 single point with band energies, 2 runs (56 atoms, 12 k-points): 27 s (bands at 11 k-points) and 34 s (bands at 39 k-points) on 16 vCPUs (Intel Xeon).", "Together these used 50 vCPU-minutes."]}}